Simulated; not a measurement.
{"material": "Ni2HfGa", "space_group": "Fm-3m (225)", "method": "Plane-wave PAW DFT in our DFT code, on a perfect, fully ordered crystal, which may really be disordered, or stable only at another pressure or temperature. The main method, r²SCAN, relaxed it at 0 K within its space group, and searched its primitive cell for a lower electronic or magnetic state. Its Fermi surface is in r²SCAN, PBEsol, LAK (the meta-GGA of Lebeda, Aschebrock and Kümmel), HSE06 and r²SCAN with spin–orbit coupling, all from that structure and any moments, with no further search. Spin–orbit coupling is left out unless it's named. The interpolated bands were cut into sheets at a row of energies, for a thermal mean at 295 K, and Chambers's formula was summed over the electrons' semiclassical orbits on them, without magnetic breakdown. Except in any section on phonons, the scattering isn't calculated. Every state is assumed to have either the same mean free path λ or the same relaxation time, whose size then cancels from the weak-field Hall coefficient.", "definitions": "The Hall tensor R is that of E = (R B) × J, and is negative for electrons. Its mean is a third of its trace. The Hall density is 1/|eR|, from that mean, and counts the carriers only for a single round pocket. ρλ is the resistivity times an equal path, and its mean is that of the mean conductivity. The Hall mobility is the size of the mean R over the mean resistivity, so in an anisotropic metal it mixes directions. It's left out where the anisotropy is extreme, or puts it above the mobility for every choice of axes. The ballistic conductance is per area of the named plane. x lies along a, y in the plane of a and b, and z at right angles to both.", "tests": "Our tests, as shares of a Hall tensor's largest component (or of 0.5e-10 m³/C, if that is more), for assumed scattering: in the main method, finer meshes and sheets moved about 4,000 metals' tensors at 0 K by a median 0.3%, about one in 100 by over 10%, and the worst by 56%. Our own sum over the triangles stands in for the orbits where the usual sheets failed, where ρλ differs over tenfold between directions, or where the tensors at 0 and 295 K lie very far apart. In PBEsol, VASP with BoltzTraP2 repeated 131 cells of up to 8 atoms within a median 2.5% for equal paths and 5% for equal times, though a tenth were over about 20% off, and the worst 73%. The finer settings moved the mean transverse magnetoresistance at 100 T nm by a median 0.3% of itself and up to 20%, where it's over 0.001%. HSE06's k-mesh is twice as coarse as the others', and neither it nor the phonons' meshes were tested.", "lab_check": "Our Hall coefficients missed their lab check, which was fixed beforehand for equal paths. In 15 nonmagnetic compounds at room temperature, two of them silicides and none an aluminide, the main method's differed from the measured ones by a median 59%, with one sign wrong, and 5 of 14 elements' signs were wrong too. For equal times the compounds' differed by 57%, with no sign wrong. With the phonons' own scattering they differed by 39%, with no sign wrong, in the 14 that gave a value. Most of the measurements are of films or were read off figures, and three doubtful ones were left out. Other studies of three of our worst misses, which we looked for only afterwards, differ from those used by up to tenfold and lie nearer to ours, so these figures may overstate our errors up to twofold.", "series": ["Crystals in Fm-3m with 1 Ga, 2 Ni and 1 X in the primitive cell: Hall coefficients", "Crystals in Fm-3m with 1 Hf, 2 Ni and 1 X in the primitive cell: Hall coefficients"], "doubts": ["Some of these results are doubtful; see the notes after them."], "with_the_phonons'_scattering": {"method": "The linearised Boltzmann equation was solved at 295 K, at each functional's own 0 K lattice and without spin–orbit coupling, with harmonic phonons and their couplings from density-functional perturbation theory. It leaves out thermal expansion, anharmonicity, defects and all other scattering. The mean free path is ρλ over the resistivity, averaged over three axes.", "by_method": {"r²SCAN": {"Hall_coefficient_1e-10_m3_C": -0.825, "resistivity_uohm_cm": 68.1, "mean_free_path_nm": 1.5, "Hall_mobility_cm2_V_s": 1.2, "cell_lengths_A": [6.023, 6.023, 6.023]}, "PBEsol": {"Hall_coefficient_1e-10_m3_C": -0.724, "resistivity_uohm_cm": 63.6, "mean_free_path_nm": 1.57, "Hall_mobility_cm2_V_s": 1.1, "cell_lengths_A": [6.003, 6.003, 6.003]}, "RPBE": {"Hall_coefficient_1e-10_m3_C": -0.478, "resistivity_uohm_cm": 60.4, "mean_free_path_nm": 1.7, "Hall_mobility_cm2_V_s": 0.79, "cell_lengths_A": [6.141, 6.141, 6.141]}}, "the_resistivity's_lab_check": "This method missed its lab check. At room temperature the main method differed from the measured phonon-limited resistivities of 10 compounds by a factor of 1.6 on average (7 too low). Studies of one compound can differ by 70%. It differed from 16 less certain values, most of which include defects' resistance, by a factor of 1.9 on average (15 too low)."}, "Hall_coefficient_at_295_K_for_assumed_scattering_1e-10_m3_C": {"r²SCAN": {"equal_mean_free_paths": -0.027, "equal_relaxation_times": 0.523}, "PBEsol": {"equal_mean_free_paths": 0.002, "equal_relaxation_times": 0.424}, "LAK": {"equal_mean_free_paths": -0.035, "equal_relaxation_times": 0.876}, "HSE06": {"equal_mean_free_paths": 0.166, "equal_relaxation_times": 1.48}, "r²SCAN with spin–orbit coupling": {"equal_mean_free_paths": -0.209, "equal_relaxation_times": 0.193}}, "its_mean_for_equal_paths": {"sign": "The methods disagree on its sign.", "range_across_methods_1e-10_m3_C": 0.375, "as_percent_of_their_mean_size": 430.0, "equal_times_give_the_opposite_sign_in": ["r²SCAN with spin–orbit coupling"]}, "by_band_in_r²SCAN_for_equal_paths": {"about": "The bands near the Fermi level, upwards in energy, but for those with next to no part. Two that a screw axis sticks together on a face of the zone count as one.", "bands": [{"percent_of_the_conductivity": 12.8, "part_of_the_mean_Hall_coefficient_1e-10_m3_C": 1.48}, {"percent_of_the_conductivity": 75.6, "part_of_the_mean_Hall_coefficient_1e-10_m3_C": -0.468}, {"percent_of_the_conductivity": 11.6, "part_of_the_mean_Hall_coefficient_1e-10_m3_C": -1.03}]}, "magnetoresistance": {"about": "The rise of the resistivity in a field, in % and to no finer than 0.001, for equal paths. It depends only on the field times the path. A mean is over fields and currents along x, y and z. These values have no lab check.", "transverse_mean": {"r²SCAN": {"100 T nm": 1.4, "1000 T nm": 40.0}, "PBEsol": {"100 T nm": 1.4, "1000 T nm": 41.0}, "LAK": {"100 T nm": 1.4, "1000 T nm": 38.0}, "HSE06": {"100 T nm": 1.6, "1000 T nm": 38.0}, "r²SCAN with spin–orbit coupling": {"100 T nm": 1.2, "1000 T nm": 39.0}}, "longitudinal_mean": {"r²SCAN": {"100 T nm": 0.91, "1000 T nm": 15.0}, "PBEsol": {"100 T nm": 0.94, "1000 T nm": 15.0}, "LAK": {"100 T nm": 0.84, "1000 T nm": 13.0}, "HSE06": {"100 T nm": 0.96, "1000 T nm": 15.0}, "r²SCAN with spin–orbit coupling": {"100 T nm": 0.69, "1000 T nm": 13.0}}}, "Fermi_surface": {"r²SCAN": {"rho_lambda_1e-16_ohm_m2": 10.2, "mean_speed_1e5_m_s": 3.99, "ballistic_conductance_1e15_S_m2": {"(001)": 0.667, "(110)": 0.733, "(111)": 0.781}}, "PBEsol": {"rho_lambda_1e-16_ohm_m2": 10.0, "mean_speed_1e5_m_s": 3.9, "ballistic_conductance_1e15_S_m2": {"(001)": 0.682, "(110)": 0.747, "(111)": 0.799}}, "LAK": {"rho_lambda_1e-16_ohm_m2": 10.9, "mean_speed_1e5_m_s": 3.83, "ballistic_conductance_1e15_S_m2": {"(001)": 0.624, "(110)": 0.693, "(111)": 0.738}}, "HSE06": {"rho_lambda_1e-16_ohm_m2": 11.5, "mean_speed_1e5_m_s": 4.91, "ballistic_conductance_1e15_S_m2": {"(001)": 0.597, "(110)": 0.656, "(111)": 0.696}}, "r²SCAN with spin–orbit coupling": {"rho_lambda_1e-16_ohm_m2": 10.7, "mean_speed_1e5_m_s": 3.93, "ballistic_conductance_1e15_S_m2": {"(001)": 0.636, "(110)": 0.702, "(111)": 0.747}}}, "at_0_K": {"Hall_coefficient_1e-10_m3_C": {"r²SCAN": {"equal_mean_free_paths": -0.038, "equal_relaxation_times": 0.47}}, "largest_change_of_a_component_with_finer_meshes_and_sheets_in_r²SCAN": {"equal_mean_free_paths": {"1e-10_m3_C": 0.001, "percent_of_the_largest_component": 1.5}, "equal_relaxation_times": {"1e-10_m3_C": 0.003, "percent_of_the_largest_component": 0.5}}}, "copper_calculated_likewise": {"Hall_coefficient_at_295_K_1e-10_m3_C": {"with_the_phonons'_scattering": {"r²SCAN": -0.399, "PBEsol": -0.389, "RPBE": -0.477}, "equal_mean_free_paths": {"r²SCAN": -0.357, "PBEsol": -0.358, "LAK": -0.35, "HSE06": -0.375}, "equal_relaxation_times": {"r²SCAN": -0.452, "PBEsol": -0.453, "LAK": -0.444, "HSE06": -0.472}}, "transverse_magnetoresistance_at_100_T_nm_percent": {"r²SCAN": 0.027, "PBEsol": 0.027, "LAK": 0.027, "HSE06": 0.028}}, "structure_in_r²SCAN": {"conventional_cell": {"lengths_A": [6.0232, 6.0232, 6.0232], "angles_deg": [90.0, 90.0, 90.0]}, "primitive_vectors_A": [[0.0, 3.0116, 3.0116], [3.0116, 0.0, 3.0116], [3.0116, 3.0116, 0.0]], "fractional_sites": [["Ni", 0.25, 0.25, 0.25], ["Ni", 0.75, 0.75, 0.75], ["Hf", 0.0, 0.0, 0.0], ["Ga", 0.5, 0.5, 0.5]]}, "notes_on_the_results": {"doubts": ["In HSE06 the program warned of a possible lower state, with a gap or unpaired spins, though true metals can get that warning too. None was searched for.", "The mean Hall coefficient's sign depends on the scattering: r²SCAN's for equal paths is the opposite of that for equal times, and so may be wrong.", "In r²SCAN its bands' parts of the mean Hall coefficient for equal paths nearly cancel, so unequal scattering could change even its sign."]}, "run_times": ["r²SCAN relaxation of the crystal, with a search for lower electronic states, in our DFT code (4 atoms): 71 s on 32 vCPUs (Intel Xeon).", "r²SCAN Fermi sheets at 295 K, with their orbits in a magnetic field, in our DFT code (4 atoms): 328 s on 16 vCPUs (AMD EPYC).", "r²SCAN Fermi sheets at 0 K, with their orbits in a magnetic field, in our DFT code, 2 runs (4 atoms): 14 to 58 s each on 16 vCPUs (AMD EPYC, Intel Xeon).", "PBEsol Fermi sheets at 295 K, with their orbits in a magnetic field, in our DFT code (4 atoms): 160 s on 16 vCPUs (AMD EPYC 9R45).", "LAK Fermi sheets at 295 K, with their orbits in a magnetic field, in our DFT code (4 atoms): 155 s on 16 vCPUs (Intel Xeon).", "HSE06 Fermi sheets at 295 K, with their orbits in a magnetic field, in our DFT code (4 atoms): 137 s on 16 vCPUs (AMD EPYC 9R45).", "r²SCAN with spin–orbit coupling Fermi sheets at 295 K, with their orbits in a magnetic field, in our DFT code (4 atoms): 101 s on 16 vCPUs (Intel Xeon).", "r²SCAN phonons and their Hall coefficient, in our DFT code (4 atoms): 2,160 s on 32 vCPUs (Intel Xeon).", "PBEsol relaxation of the crystal, with a search for lower electronic states, in our DFT code (4 atoms): 38 s on 32 vCPUs (Intel Xeon).", "PBEsol phonons and their Hall coefficient, in our DFT code (4 atoms): 1,323 s on 32 vCPUs (AMD EPYC 9755).", "RPBE relaxation of the crystal, with a search for lower electronic states, in our DFT code (4 atoms): 54 s on 32 vCPUs (AMD EPYC).", "RPBE phonons and their Hall coefficient, in our DFT code (4 atoms): 815 s on 32 vCPUs (Intel Xeon)."]}